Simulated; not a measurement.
{"formula": "Co3RhS6", "space_group": "R-3", "property": "relaxed structure and formation energy", "method": {"name": "r²SCAN", "program": "dft", "known_error": "On compounds other than oxides and halides in our tests, it missed measured formation enthalpies by 0.06 eV per atom and volumes by 1.6% on average. Its competing phases and elements may have used one too. Put on one zero, their energies agreed within 0.13 meV per atom in nine of ten, but about one magnetic run in fifty ended in another state."}, "notes": ["A learned potential took the relaxation's first steps, and DFT finished it. No distortion of lower symmetry was looked for, except any that an order of spins or orbitals brings, so the crystal may be unstable against one.", "The hull is built from a list of measured and predicted phases of these elements, in the same method. Most of those were relaxed by a learned potential and then loosely by DFT, which in a few left the potential's cell as it was.", "In our tests the cohesive energies of 22 transition metals missed by 0.4 eV per atom on average, and a compound carries its elements' errors in proportion.", "A label such as Co1 counts that element's sites, in the structure's order.", "The formation energy is relative to ferromagnetic fcc Co (lower in r²SCAN than its usual form), fcc Rh and orthorhombic S₈.", "Our list of phases has no other structure of this formula, so none was compared."], "caution": "Some of these results are doubtful; see the notes after them.", "values": {"formation_energy_eV_per_atom": -0.491, "energy_above_hull_meV_per_atom": 58, "cohesive_energy_eV_per_atom": 4.23, "band_gap_eV": 0.07, "gap_is_direct": false, "least_direct_gap_eV": 0.12, "density_g_per_cm3": 5.05, "volume_Å3_per_atom": 15.53, "magnetic_order": "none", "dimensions_of_bonding": 3, "is_polar": false, "nearest_neighbours_Å": {"Co–S": 2.23, "Rh–S": 2.38}, "neighbours": {"Co1": "6 S at 2.26 Å [CoS₆ octahedron, angles 84 to 96°]", "Co2": "6 S (3 at 2.23 and 3 at 2.28 Å) and 1 Rh at 2.89 Å [CoS₆ octahedron, angles 84 to 103°]", "Rh": "6 S at 2.38 Å and 2 Co at 2.89 Å [RhS₆ octahedron, angles 83 to 97°]", "S": "3 Co (1 at 2.23, 1 at 2.26 and 1 at 2.28 Å) and 1 Rh at 2.38 Å"}, "shortest_distances_of_other_pairs_Å": {"Co–Co": 3.33}, "lowest_mixture_of_other_formulas": [{"formula": "Co3S4", "space_group": "Fd-3m", "share_of_atoms": 0.7, "formation_energy_eV_per_atom": -0.541, "structure_is_from": "the Materials Project"}, {"formula": "RhS2", "space_group": "Pnma", "share_of_atoms": 0.3, "formation_energy_eV_per_atom": -0.568, "structure_is_by_analogy": true}], "energy_above_that_mixture_meV_per_atom": 58}, "structure": {"cell": {"a": 5.766, "c": 16.179}, "sites": [["Co", "3a", 0, 0, 0], ["Co", "6c", 0, 0, 0.3212], ["Rh", "3b", 0, 0, 0.5], ["S", "18f", 0.0086, 0.3207, 0.5947]], "relaxed_in": "r²SCAN", "before_relaxation": {"source": "a calculated one from the Alexandria database", "space_group": "R-3", "cell": {"a": 5.823, "c": 15.976}, "sites": [["Co", "3a", 0, 0, 0], ["Co", "6c", 0, 0, 0.3215], ["Rh", "3b", 0, 0, 0.5], ["S", "18f", 0.0074, 0.3236, 0.595]]}}, "notes_on_the_results": {"notes": ["With a gap as narrow as this crystal's, r²SCAN can put the wrong valley lowest, as it does in Ge.", "Through its 6 S, Co1 shares edges with 6 Co, and corners with 6 Rh. Through its 6 S, Co2 shares a face with 1 Rh, edges with 6 Co, and corners with 3 Rh. Through its 6 S, Rh shares faces with 2 Co, and corners with 12 Co.", "No lower state came from starting with parallel or opposed spins.", "The band gap is indirect, from a point near k = (0.26, −0.01, 0.7) to Γ. The least direct gap lies at Γ. Here k is in the reciprocal axes of the conventional cell.", "In r²SCAN, a gap as narrow as this crystal's is often half the real one, or less."]}, "run_times": {"relaxation_and_ground_state": ["The learned potential PET-OMat, first guess at the structure, which DFT may not use (10 atoms): 10 s on 4 vCPUs (AMD EPYC).", "r²SCAN single point, 5 runs (10 atoms): from 11 s (324 k-points, light settings) to 14 s (400 k-points, light settings) on 4 vCPUs (AMD EPYC), summing to 63 s.", "r²SCAN single point, 18 runs: from 8 s (10 atoms, 7×7×7 k-mesh, spin-polarised, light settings) to 38 s (20 atoms, 200 k-points, spin-polarised, light settings) on 16 vCPUs (AMD EPYC), summing to 5.3 min.", "r²SCAN relaxation (10 atoms, 320 k-points, 6 steps): 13 s on 16 vCPUs (AMD EPYC).", "r²SCAN single point with band energies (10 atoms, 7×7×7 k-mesh, bands at 271 k-points): 14 s on 16 vCPUs (AMD EPYC).", "r²SCAN single point with band energies, 3 runs (10 atoms, 7×7×7 k-mesh): from 13 s (bands at 1 k-point) to 17 s (bands at 41 k-points) on 4 vCPUs (AMD EPYC), summing to 47 s.", "Together these used 1.7 vCPU-hours."]}}